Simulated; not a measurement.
{"formula": "Ni2PdAl3", "space_group": "P4/mmm", "property": "plasma frequency and Fermi velocity", "method": {"name": "r²SCAN", "program": "The DFT code and BoltzTraP2 26.3.1", "known_error": "In our tests on 28 metals, its plasma frequencies missed the measured ones by 13% in the median and were mostly too high, most of all in the magnets Fe and FeSn, at 1.7 and 2.6 times the measured."}, "notes": ["BoltzTraP2 interpolated the bands from 4332 irreducible k-points. The sums over the Fermi surface are at 300 K, without spin–orbit coupling. The plasma frequency is Drude's, unscreened. All electrons are taken to have one mean free path λ, which isn't calculated. Correlations that make electrons heavier are left out."], "values": {"plasma_frequency_eV": 6.93, "rms_fermi_velocity_1e5_m_per_s": 7.96, "resistivity_times_mean_free_path_1e-16_ohm_m2": 8.36, "lowest_plasma_frequency_eV": 6.47, "highest_plasma_frequency_eV": 7.14, "resistivity_times_mean_free_path_along_best_axis_1e-16_ohm_m2": 7.76, "resistivity_times_mean_free_path_along_worst_axis_1e-16_ohm_m2": 9.9}, "structure": {"cell": {"a": 2.911, "c": 8.904}, "sites": [["Ni", "2g", 0, 0, 0.3415], ["Pd", "1a", 0, 0, 0], ["Al", "1d", 0.5, 0.5, 0.5], ["Al", "2h", 0.5, 0.5, 0.1845]], "relaxed_in": "r²SCAN", "starting_structure": "a calculated one from the Alexandria database"}, "ground_state": {"method": "r²SCAN", "program": "dft", "energy_above_hull_meV_per_atom": 22, "magnetic_order": "none"}, "notes_on_the_results": {"notes": ["The plasma frequency is 7.14 eV in the ab plane and 6.47 along c, with a root mean square of 6.93. On their own k-mesh, these sums have 0.36 states per eV and atom at the Fermi level.", "The resistivity times λ is 7.76 × 10⁻¹⁶ Ω m² in the ab plane and 9.90 along c, with a harmonic mean of 8.36."]}, "run_times": {"this_property": ["r²SCAN single point with band energies, 6 runs (6 atoms, 588 k-points): from 8 s (bands at 105 k-points) to 17 s (bands at 320 k-points) on 4 vCPUs (AMD EPYC), summing to 73 s.", "r²SCAN single point with band energies, 5 runs (6 atoms, 588 k-points): from 8 s (bands at 612 k-points) to 12 s (bands at 1,598 k-points) on 16 vCPUs (AMD EPYC), summing to 52 s.", "BoltzTraP2, band interpolation and Boltzmann transport, 4 runs (6 atoms, 4 bands): from 10 s (243 irreducible k-points) to 23 s (1,598 irreducible k-points) on 4 vCPUs (Intel Xeon), summing to 56 s.", "BoltzTraP2, band interpolation and Boltzmann transport (6 atoms, 4 bands, 4,332 irreducible k-points): 2.4 min on 32 vCPUs (AMD EPYC).", "Together these used 99 vCPU-minutes."]}}